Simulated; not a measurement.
{"formula": "AlN", "space_group": "F-43m", "property": "the electronic and static permittivities, Born charges and optical vibrations at Γ", "method": {"name": "the dielectric response, starting from the crystal as relaxed in RPBE", "program": "our DFT code", "run_in": "RPBE", "as_run": ["Our DFT code calculated the response to a field and the vibrations at Γ by perturbation theory in RPBE, for the relaxed crystal."], "by_quantity": ["birefringence: RPBE, of the electrons alone, at long wavelengths; in size", "refractive index: RPBE, of the electrons alone, at long wavelengths"], "in_general": "Perturbation theory gives the electronic permittivity and, except in most magnets, the Born charges. Where it can't take the ground state's functional, another stands in. Harmonic vibrations give the ions' part. Against measurements, r²SCAN's electronic permittivity was typically 5% off (HSE06's 2%), at worst 31% high or 66% low, and the top frequency 3%. Across 120 crystals, r²SCAN's static permittivity was typically 4% off below 20, and 21% above. Our DFT code gives the electrons' response and force constants. A repeat uses VASP. Our own scripts take slopes where runs give only forces or Berry phases, impose symmetry and sum rules, find the modes, and apply Gonze and Lee's formulas."}, "notes": ["Our DFT code calculated the response to a field and the vibrations at Γ by perturbation theory in RPBE, for the relaxed crystal."], "values": {"electronic_permittivity": 4.65, "static_permittivity": 8.8, "refractive_index": 2.157, "birefringence": 0, "lowest_optical_vibration_at_Γ_in_cm⁻¹": 623, "highest_vibration_at_Γ_without_the_longitudinal_shift_in_cm⁻¹": 623, "highest_vibration_at_Γ_with_the_longitudinal_shift_in_cm⁻¹": 855}, "structure": {"cell": {"a": 4.43}, "sites": [["Al", "4a", 0, 0, 0], ["N", "4c", 0.25, 0.25, 0.25]], "relaxed_in": "RPBE", "starting_structure": "a calculated one from the Materials Cloud three-dimensional crystals database, as copied in the data set Massive Atomic Diversity"}, "notes_on_the_results": {"notes": ["Electronic permittivity ε∞, with the ions held: 4.65. Well below the gap and above the vibrations, the mean gives a refractive index of 2.157.", "Born charges in e, as means over directions: Al +2.55, N −2.55.", "Static permittivity, with the ions free and the cell held: 8.78. The ions' part comes from the vibration at 623 cm⁻¹, whose kinetic energy is 66% N and 34% Al.", "Optical vibrations at Γ, without the longitudinal shift, in cm⁻¹: 623* (×3). Those marked * are infrared-active. With the field that a long polar wave brings, the highest frequency in any direction is 855 cm⁻¹."]}, "run_times": {"this_calculation": ["Our DFT code, RPBE DFPT Γ-point phonons, permittivity and Born charges with their ground state (2 atoms, 432 k-points, 576-point k-mesh for the field's response in a reduced basis): 11 s on 4 vCPUs (AMD EPYC)."]}}